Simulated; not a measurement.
{"formula": "VF4", "space_group": "C2/c", "property": "magnetic ground state among collinear orders", "method": {"name": "r²SCAN+U+rVV10 (U = 1 eV on V)", "program": "dft", "known_error": "On oxides and halides with a U in our tests, it told rightly whether a magnet has a net moment or is an antiferromagnet in 158 of 184, missed measured ordered moments by 0.3 μB on average, and gave an order to 10 of 11 that really have none. Its competing phases and elements may have used any of our builds. Put on one zero, their energies agreed within 0.13 meV per atom in nine of ten, but about one magnetic run in fifty ended in another state."}, "notes": ["The moments are spins alone, and a site's is that within a sphere whose radius is about 0.4 of its atom's shortest bond.", "In our tests on five chlorides and bromides, the gap in r²SCAN with a U was up to 1.5 eV too narrow. We have tested no fluoride, whose gap may be several eV too narrow.", "A U can give moments to a compound with one d electron that really has none, as it does the metal SrVO₃, and VO₂, whose ions really pair."], "caution": "Some of these results are doubtful; see the notes after them.", "values": {"magnetic_order": "ferromagnetic", "kind_of_order_is_decided_in_this_method": false, "net_moment_μB_per_formula_unit": 1.0, "magnetisation_T": 0.19, "site_moments_μB": {"V": 0.74}, "list_of_orders": [{"order": "parallel spins", "energy_meV_per_magnetic_atom": 0}, {"order": "spins opposed in none of the V–V pairs at 3.08 Å, none at 4.41 Å, all at 5.29 Å and all at 5.32 Å", "energy_meV_per_magnetic_atom": 0.1}, {"order": "spins opposed in none of the V–V pairs at 3.08 Å, all at 4.41 Å, half at 5.29 Å and half at 5.32 Å", "energy_meV_per_magnetic_atom": 0.1}, {"order": "spins opposed in half of the V–V pairs at 3.08 Å, half at 4.41 Å, none at 5.29 Å and half at 5.32 Å", "energy_meV_per_magnetic_atom": 1.1}, {"order": "spins opposed in all of the V–V pairs at 3.08 Å, none at 4.41 Å, half at 5.29 Å and half at 5.32 Å", "energy_meV_per_magnetic_atom": 2.2}]}, "structure": {"cell": {"a": 9.19, "b": 5.362, "c": 5.063, "beta": 90.91}, "sites": [["V", "4e", 0, 0.1629, 0.25], ["F", "8f", 0.1005, 0.1246, 0.5818], ["F", "8f", 0.1313, 0.3512, 0.1197]], "relaxed_in": "r²SCAN+U+rVV10 (U = 1 eV on V)", "starting_structure": "a calculated one from the Materials Project"}, "ground_state": {"method": "r²SCAN+U+rVV10", "program": "dft", "energy_above_hull_meV_per_atom": 55}, "notes_on_the_results": {"notes": ["By their coarse meshes of k-points, the list's energies can be several meV off.", "The crystal lies 55 meV per atom above another structure of this formula, a measured one (COD 1539645) in space group P2_1/c.", "The magnetic order is undecided, since the lowest states are too close to rank with confidence. One of them has opposed spins and no net moment, and the values are for another.", "This is the lowest state found from 16 collinear starts. The list's distances and energies, per V, are from rougher runs with fewer k-points, on the structure relaxed from parallel spins. With the full k-points, and relaxed only where that promised a gain, the best other state lies 0.1 meV per V higher. In the rougher runs, an opposed order at +2.3 meV per V has a gap in r²SCAN+U+rVV10 that is 0.32 eV wider than parallel spins'. The list leaves out further states, from +1.2 up.", "The electrons with a U may settle in several states, and this is the lowest that a search found in this cell."]}}